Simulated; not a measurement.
{"formula": "Mn3Cr3W2O16", "space_group": "P1", "property": "Bader charges", "method": {"name": "r²SCAN+U (U = 1.7 eV on Mn, 1 eV on Cr and 3 eV on W), with Bader's analysis of the density", "program": "our DFT code", "known_error": "In our tests on over 100 crystals, our DFT code's and VASP's mean charges of an element differed by 0.01 e in the median, and by about 0.3 e at most, in perchlorates, where our DFT code's match a calculation with all the electrons."}, "notes": ["Sites are numbered by element in the order of the structure's list, and are given only where an element's atoms differ by 0.05 e or more.", "A Bader charge is not an oxidation state: in a salt it's usually smaller, and in an alloy it also counts how the atoms share the space.", "Our own script averages the atoms' charges, and gives any maximum of the density on a bond between two like atoms of a non-metal or metalloid to those atoms.", "The values leave out spin–orbit coupling.", "The remaining notes are on the crystal's structure and ground state.", "In our tests on oxides, the gap in r²SCAN with a U missed measured ones by 0.5 eV on average, and was about as often too wide as too narrow.", "r²SCAN+U can choose the wrong magnetic order, or give one to a crystal that really has none."], "caution": "The crystal's structure or ground state is in some doubt; see the notes after the results.", "structure": {"cell": {"a": 5.834, "b": 5.835, "c": 9.056, "alpha": 89.97, "beta": 91.02, "gamma": 119.3}, "sites": [["Mn", "1a", 0, 0, 0], ["Mn", "1a", 0.1641, 0.328, 0.5003], ["Mn", "1a", 0.6606, 0.8308, 0.4928], ["Cr", "1a", 0.4874, 0.9975, -0.0012], ["Cr", "1a", 0.6552, 0.3315, 0.4991], ["Cr", "1a", 0.9924, 0.5002, 0.9955], ["W", "1a", 0.1593, 0.821, 0.2776], ["W", "1a", 0.4894, 0.5019, 0.78], ["O", "1a", -0.0034, 0.51, 0.383], ["O", "1a", 0.0236, 1.0067, 0.3755], ["O", "1a", 0.15, 0.835, 0.8929], ["O", "1a", 0.1718, 0.3289, 0.885], ["O", "1a", 0.2983, 0.1203, 0.1232], ["O", "1a", 0.3028, 0.69, 0.1281], ["O", "1a", 0.308, 0.6072, 0.6344], ["O", "1a", 0.3414, 0.2031, 0.6205], ["O", "1a", 0.4814, -0.0065, 0.3777], ["O", "1a", 0.4793, 0.4995, 0.3961], ["O", "1a", 0.6428, 0.3299, 0.8785], ["O", "1a", 0.6497, 0.8168, 0.8812], ["O", "1a", 0.7666, 0.6348, 0.6318], ["O", "1a", 0.8337, 0.1575, 0.5906], ["O", "1a", 0.833, 0.1636, 0.0936], ["O", "1a", 0.8727, 0.6979, 0.1235]], "relaxed_in": "r²SCAN+U (U = 1.7 eV on Mn, 1 eV on Cr and 3 eV on W)", "starting_structure": "a calculated one from the Materials Project"}, "values": {"mean_charges_e": {"Mn": 1.94, "Cr": 1.88, "W": 3.2, "O": -1.12}, "charges_of_unlike_sites_e": {"Mn1": 1.98, "Mn2": 1.99, "Mn3": 1.84, "O1": -1.15, "O2": -1.14, "O3": -1.1, "O4": -1.16, "O5": -1.06, "O6": -1.13, "O7": -1.08, "O8": -1.05, "O9": -1.16, "O10": -1.09, "O11": -1.16, "O12": -1.14, "O13": -1.14, "O14": -1.09, "O15": -1.12, "O16": -1.09}, "mean_basin_volumes_Å3": {"Mn": 7.3, "Cr": 7.8, "W": 8.7, "O": 12.9}}, "ground_state": {"method": "r²SCAN+U", "program": "our DFT code", "energy_above_hull_meV_per_atom": 100, "magnetic_order": "ferromagnetic", "kind_of_order_is_decided_in_this_method": false}, "notes_on_the_results": {"notes": ["The remaining notes are on the crystal's structure and ground state.", "The magnetic order is undecided, since the lowest states are too close to rank with confidence.", "The gap depends on the order: in r²SCAN+U and on the same k-points, another state, with opposed spins and no net moment, has a gap that is 0.37 eV wider."]}, "run_times": {"this_property": ["Our DFT code, r²SCAN+U single point with Bader charges (24 atoms, 192 k-points, spin-polarised): 3.9 min on 16 vCPUs (AMD EPYC)."]}}